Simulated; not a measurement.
{"formula": "Mn5GeB2", "space_group": "I4/mcm", "property": "a calculation that gave no result", "of": {"calculation": "magnetocrystalline anisotropy", "settings": {"functional": "r2SCAN", "self-consistent": false}}, "method": {"name": "magnetocrystalline anisotropy, for the crystal as relaxed in r²SCAN", "program": "dft"}, "notes": ["The remaining notes are on the crystal's structure and ground state.", "r²SCAN can give a metal moments that are too large, or that the real one lacks, and can choose the wrong order."], "structure": {"cell": {"a": 5.645, "c": 10.761}, "sites": [["Mn", "4c", 0, 0, 0], ["Mn", "16l", 0.1706, 0.6706, 0.1314], ["Ge", "4a", 0, 0, 0.25], ["B", "8h", 0.3818, 0.8818, 0]], "relaxed_in": "r²SCAN", "starting_structure": "a calculated one from the Alexandria database"}, "ground_state": {"method": "r²SCAN", "program": "dft", "energy_above_hull_meV_per_atom": 53, "magnetic_order": "ferromagnetic"}, "notes_on_the_results": {"notes": ["The anisotropy is not settled, since the spins' response to spin–orbit coupling comes out unstable. An unstable response may be the method's fault, or the calculated collinear order may be no minimum."]}, "run_times": {"this_calculation": ["r²SCAN single point with force-theorem magnetic anisotropy, stopped by an error, 3 runs (16 atoms, 245 k-points, spin-polarised): 42 to 95 s each on 16 vCPUs (AMD EPYC), summing to 3.1 min."]}}